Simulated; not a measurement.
{"formula": "LiMgAlH6", "space_group": "P4_2nm", "property": "relaxed structure and formation energy", "method": {"name": "r²SCAN", "program": "dft", "known_error": "On compounds other than oxides and halides in our tests, it missed measured formation enthalpies by 0.06 eV per atom and volumes by 1.6% on average. Its competing phases and elements may have used any of our builds. Put on one zero, their energies agreed within 0.13 meV per atom in nine of ten, but about one magnetic run in fifty ended in another state."}, "notes": ["A learned potential took the relaxation's first steps, and DFT finished it. No distortion of lower symmetry was looked for, except any that an order of spins or orbitals brings, so the crystal may be unstable against one.", "The hull is built from a list of measured and predicted phases of these elements, in the same method. Most of those were relaxed by a learned potential and then loosely by DFT, which in a few left the potential's cell as it was.", "The formation energy leaves out zero-point energy, which matters with so much hydrogen.", "A label such as H1 counts that element's sites, in the structure's order.", "The formation energy is relative to bcc Li, hcp Mg, fcc Al and H₂ molecules.", "The gap in r²SCAN is typically 20 to 30% too narrow, by our tests."], "structure": {"cell": {"a": 4.337, "c": 8.481}, "sites": [["Li", "2a", 0, 0, 0], ["Mg", "2a", 0, 0, 0.3331], ["Al", "2a", 0, 0, 0.6693], ["H", "4c", 0.1885, 0.1885, 0.8213], ["H", "4c", 0.1894, 0.1894, 0.5171], ["H", "4c", 0.2165, 0.2165, 0.1695]], "relaxed_in": "r²SCAN", "before_relaxation": {"source": "a calculated one from the Alexandria database", "space_group": "P4_2nm", "cell": {"a": 4.32, "c": 8.483}, "sites": [["Li", "2a", 0, 0, 0], ["Mg", "2a", 0, 0, 0.333], ["Al", "2a", 0, 0, 0.6688], ["H", "4c", 0.1885, 0.1885, 0.8225], ["H", "4c", 0.1919, 0.1919, 0.5165], ["H", "4c", 0.2151, 0.2151, 0.1676]]}}, "values": {"formation_energy_eV_per_atom": -0.243, "energy_above_hull_meV_per_atom": 9, "cohesive_energy_eV_per_atom": 2.56, "band_gap_eV": 4.28, "gap_is_direct": false, "least_direct_gap_eV": 4.47, "density_g_per_cm3": 1.34, "volume_Å3_per_atom": 8.86, "magnetic_order": "none", "dimensions_of_bonding": 3, "is_polar": true, "nearest_neighbours_Å": {"Al–H": 1.73, "Li–H": 1.91, "Mg–H": 1.91}, "neighbours": {"Li": "6 H (4 at 1.91 and 2 at 1.96 Å) [LiH₆ octahedron, angles 75 to 100°]", "Mg": "6 H (2 at 1.91, 2 at 1.92 and 2 at 1.95 Å) [MgH₆ octahedron, angles 73 to 100°]", "Al": "6 H (2 at 1.73 and 4 at 1.74 Å) [AlH₆ octahedron, angles 84 to 96°]", "H1": "1 Al at 1.73 Å, 1 Li at 1.91 Å and 1 Mg at 1.91 Å", "H2": "1 Al at 1.74 Å, 1 Li at 1.91 Å and 1 Mg at 1.95 Å", "H3": "1 Al at 1.74 Å, 1 Mg at 1.92 Å and 1 Li at 1.96 Å"}, "shortest_distances_of_other_pairs_Å": {"Li–Al": 2.8, "Li–Mg": 2.82, "Mg–Al": 2.85}, "lowest_mixture_of_other_formulas": [{"formula": "LiAlH4", "space_group": "P2_1/c", "share_of_atoms": 0.667, "formation_energy_eV_per_atom": -0.227, "structure_is_from": "our own calculations"}, {"formula": "MgH2", "space_group": "P4_2/mnm", "share_of_atoms": 0.333, "formation_energy_eV_per_atom": -0.265, "structure_is_from": "the Materials Project"}], "energy_above_that_mixture_meV_per_atom": -3}, "measured": ["Measured on LiMgAlH6 (P321): formation enthalpy -186.4 kJ/mol.", "Measured on LiMgAlH6 (P321): formation enthalpy -186.4 kJ/mol, or -0.2147 eV/atom."], "notes_on_the_results": {"notes": ["Through its 6 H, Li shares edges with 1 Mg and 1 Al, and corners with 4 Mg and 4 Al. Through its 6 H, Mg shares edges with 1 Li and 1 Al, and corners with 4 Li and 4 Al. Through its 6 H, Al shares edges with 1 Li and 1 Mg, and corners with 4 Li and 4 Mg.", "The crystal lies 9 meV per atom above another structure of this formula, one from the Materials Project in space group P321. That structure has a formation energy of −0.252 eV per atom and 8.8 Å³ per atom, and is listed with 27 atoms in its primitive cell. On its own mesh of k-points, that structure's gap is 4.1 eV in r²SCAN. The Materials Project or the COD lists a sample in that space group.", "No moments survive from a start with parallel spins.", "The band gap is indirect, from a point near k = (0.12, 0.13, 0) to Γ. At their nearest, the two edges' k-points lie 0.26 Å⁻¹ apart. The least direct gap lies at Γ. Here k is in the reciprocal axes of the conventional cell."]}, "run_times": {"relaxation_and_ground_state": ["The learned potential PET-MAD, first guess at the structure, which DFT may not use (18 atoms): 11 s on 4 vCPUs (AMD EPYC).", "r²SCAN single point, 2 runs (18 atoms): 12 s (64 k-points, spin-polarised) and 12 s (216 k-points) on 4 vCPUs (Intel Xeon).", "r²SCAN relaxation (18 atoms, 64 k-points, 5 steps): 11 s on 4 vCPUs (Intel Xeon).", "r²SCAN single point with band energies, 2 runs (18 atoms, 64 k-points): 9 s (bands at 10 k-points) and 19 s (bands at 64 k-points) on 4 vCPUs (Intel Xeon).", "Together these used 4.9 vCPU-minutes."]}}